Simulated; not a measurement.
{"fragment": "Zr(C2H4)CpCl2", "formula": "ZrC7H9Cl2", "abbreviations": {"Cp": "cyclopentadienyl, C5H5"}, "face": "D0₂₃-ZrAl₃(110)", "about": "Part of a network of reactions for the thermal atomic layer deposition of ZrAl3 on itself. The slab was cut from the crystal at rev-vdW-DF2's lattice (a = 4.007, c = 17.296 Å), and is 8.6 Å thick, with its lowest 57% of atoms held and Al outermost. In rev-vdW-DF2 it had the lowest surface energy of 26 endings of 5 low-index faces that aren't polar, each in its smallest cell, at chemical potentials midway between those of the film's equilibria with its two neighbouring solids. In rev-vdW-DF2's tests of this slab with Cl, CO and an adatom, a finer k-mesh than the energies' moved an energy of adsorption by up to 0.03 eV (1.9%), a wider cell (where the site was the same) by 0.01 eV (0.7%), and more held layers by 0.05 eV (3.6%), where the percentages are of those energies' mean size. The film is taken to be this form of the crystal, though it may grow in another, or be amorphous.", "method": "Plane-wave PAW DFT. rev-vdW-DF2 made the structures and vibrations, from starts that learned potentials proposed, and r²SCAN+rVV10, optB88-vdW and RPBE are single points on those structures. optB88-vdW is close kin to rev-vdW-DF2, so their agreement shows little, and RPBE has no dispersion, so it binds large fragments too weakly. A star marks what is adsorbed. Each fragment is alone in its cell on a clean face, where a film that grows is crowded and rough. Energies are electronic, with no zero-point energy unless they say so. The slab is Al110Zr30, with its lowest 80 atoms held, in a cell of 2.45 nm² by 27.5 Å, with a dipole correction. Its k-mesh is 2×2 shifted for structures and 2×2 shifted for energies, which are extrapolated from a Gaussian smearing of 0.2 eV. Each energy had a search for lower electronic states. rev-vdW-DF2's also tested for a magnet, and the other methods have spin only where it found one. Free molecules and solids were relaxed in rev-vdW-DF2 too, in cells and meshes of their own, and each method has one cutoff for them and the slab. Atoms count as bonded within 1.22 times the sum of their covalent radii plus 0.1 Å, and hollows of different stacking aren't told apart. Wavenumbers are with the slab held still, so by the reduced mass the stretch of a bond to one of its atoms is too low, by up to about half where that atom is much the lighter.", "search": "The learned potential PET-MAD relaxed 112 starts, which were made by docking it at random sites. It then tried 96 changes to the lowest. Another learned potential relaxed 144 more starts. DFT relaxed 5 of the proposed structures. Its state came from none of those searches' starts, but from a second search or a saddle's descent.", "known_errors": ["Against 9 binding energies of H, O and small molecules on Ru, Rh and Ir, derived from measurements, the mean absolute error was 0.33 eV (29% of the mean size) in rev-vdW-DF2, 0.49 (43%) in r²SCAN+rVV10, 0.33 (29%) in optB88-vdW and 0.29 (25%) in RPBE. In rev-vdW-DF2, all of them were too strong. RPBE's error is mostly that of NH₃ and two alkanes, which it binds too weakly or not at all. In rev-vdW-DF2, 7 differences between them of over 0.2 eV (0.61 on average) were 25% off, and 100% had the right sign. So rev-vdW-DF2 missed our pass mark (0.2 eV and 25%, with differences under 50% off and 85% right in sign). Trends between faces are barely tested. No measured case had a halogen, a precursor or a large ligand, or was on Mo or a compound.", "In all 26 whole reactions that were checked against tabulated enthalpies (of metal halides, carbonyls and RuO₄), all four methods put the way from the gaseous precursor to the film too far uphill, by a mean 1.6 to 1.9 eV a molecule (47% to 57% of the mean size). Their spread doesn't show this error, and how it's shared among the steps is unknown.", "A random 75 early fragments were searched again, about three times as hard and from another seed. In rev-vdW-DF2 that found a state over 0.1 eV lower (3% of a mean formation energy) in 6 of them, by at most 0.8 eV. The larger ones among them had had about 50 to 65 starts on PET-MAD, where later ones have 112."], "first_starts_that_became_something_else_on_PET-MAD": {"Zr(C2H4)CpCl* + Cl*": 11, "ZrCpCl2* + C2H4*": 4}, "formation_energy_eV": {"reaction": "Zr(solid) + 7 CH4(g) + 2 HCl(g) → Zr(C2H4)CpCl2* + 10.5 H2(g)", "rev-vdW-DF2": 1.8, "r²SCAN+rVV10": 2.29, "optB88-vdW": 1.54, "RPBE": 4.49, "range": "2.95 eV, 117% of their mean size (0.75 eV without RPBE)", "signs": "agree"}, "in_rev-vdW-DF2": {"bonded": "Zr to 4 Al and 1 Zr; C to 1 Al (×2); Cl to 1 Al (×2)", "bonds_to_the_slab_Å": {"Zr1–Al(s)": [2.95, 3.09, 3.37, 3.47], "Zr1–Zr(s)": [3.3], "C2–Al(s)": [2.03], "C5–Al(s)": [2.06], "Cl18–Al(s)": [2.34], "Cl19–Al(s)": [2.39]}, "own_bonds_Å": {"Zr1–C5": 2.71, "C2–C5": 1.54, "Zr1–C8": 2.57, "Zr1–C10": 2.6, "C8–C10": 1.42, "Zr1–C12": 2.61, "C10–C12": 1.42, "Zr1–C14": 2.56, "C12–C14": 1.42, "Zr1–C16": 2.52, "C8–C16": 1.42, "C14–C16": 1.43, "Zr1–Cl18": 2.67, "Zr1–Cl19": 2.63}, "bader_charge_e": -1.76, "bader_charges_e": {"Zr1": 1.65, "C2": -0.62, "C5": -0.72, "C8": -0.12, "C10": -0.14, "C12": -0.1, "C14": -0.22, "C16": -0.18, "Cl18": -0.8, "Cl19": -0.78}, "work_function_eV": {"clean": 4.21, "with_it": 4.0}, "d_band_centre_of_the_bonded_atoms_when_clean_eV": 1.24, "largest_move_of_a_slab_atom_Å": 0.21, "poses_and_their_eV_above_it_on_the_structures_mesh": [["Zr to 4 Al and 1 Zr; C to 1 Al (×2); Cl to 1 Al (×2)", 0.0], ["Zr to 4 Al and 1 Zr; C to 1 Al (×2); Cl to 1 Al (×2)", 0.16], ["Zr to 4 Al; C to 1 Al; C to 1 Al and 1 Zr; H to 1 Zr; Cl to 1 Al (×2)", 0.23], ["Zr to 4 Al and 1 Zr; C to 1 Al (×2); Cl to 1 Al (×2)", 0.3]], "structure_Å": "Zr1 0.00 0.00 1.78; C2 -3.71 -0.48 1.98; H3 -3.61 0.49 2.51; H4 -4.51 -1.04 2.51; C5 -2.39 -1.26 1.99; H6 -2.58 -2.35 1.99; H7 -1.82 -1.17 2.94; C8 -1.29 0.95 3.78; H9 -2.13 0.39 4.19; C10 0.06 0.87 4.22; H11 0.44 0.21 5.00; C12 0.81 1.81 3.48; H13 1.87 2.02 3.59; C14 -0.06 2.44 2.55; H15 0.19 3.32 1.96; C16 -1.36 1.89 2.73; H17 -2.26 2.19 2.19; Cl18 2.66 -0.01 2.03; Cl19 0.53 -2.48 2.48; Zr(s) 0.35 -0.42 -1.48; Al(s) -1.82 -1.52 0.03; Al(s) 0.54 -2.89 0.13; Al(s) 0.30 2.24 -0.33; Al(s) 2.77 0.69 -0.20; Al(s) -4.46 0.04 0.16"}, "run_times": ["a search for a fragment's poses with the learned potential PET-MAD (159 atoms): 2,324 s on 16 vCPUs (Intel Xeon).", "relaxations with a learned potential, and not DFT (159 atoms): 45 s on one shared H100.", "rev-vdW-DF2 relaxation of a slab, 6 runs (140 to 159 atoms): 65 to 523 s each on 16 vCPUs (AMD EPYC, Intel Xeon).", "rev-vdW-DF2 single point on a slab, with a search for lower electronic states, 3 runs (140 to 159 atoms): 54 to 792 s each on 16 vCPUs (AMD EPYC, Intel Xeon).", "r²SCAN+rVV10 single point on a slab, with a search for lower electronic states, 2 runs (140 to 159 atoms): 216 to 318 s each on 16 vCPUs (AMD EPYC, Intel Xeon).", "optB88-vdW single point on a slab, with a search for lower electronic states, 2 runs (140 to 159 atoms): 87 to 208 s each on 16 vCPUs (Intel Xeon).", "RPBE single point on a slab, with a search for lower electronic states, 2 runs (140 to 159 atoms): 33 to 41 s each on 16 vCPUs (AMD EPYC).", "rev-vdW-DF2 force constants of an adsorbate by finite differences in the DFT code, 4 runs (159 atoms): 723 to 2,670 s each on 16 vCPUs (AMD EPYC, Intel Xeon)."]}